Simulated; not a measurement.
{"formula": "BaSnS2", "space_group": "P2_1/c", "property": "vacancy", "of": {"defect": "Ba vacancy", "charge": 0}, "method": {"name": "r²SCAN+rVV10 supercell, relaxed in a fixed cell", "program": "dft", "known_error": "In 25 pure metals the vacancy's energy was 0.3 eV from the measured one on average and up to 1.1 eV off, and five vacancies other than O's in compounds with a gap were 0.2 to 1.1 eV too low; no alloy or metallic compound was checked, and of magnetic compounds only two oxides, whose O vacancies were 0.3 and 0.9 eV too high."}, "notes": ["It is in a supercell of 64 atoms that repeats every 12.5 Å.", "In the compound the chemical potential of Ba is at most its element's, and wherever it is lower, the vacancy costs less by as much.", "Only the neutral defect was calculated, though in a crystal with a gap a charged one may cost less.", "The values leave out spin–orbit coupling.", "The remaining notes are on the crystal's structure and ground state.", "The gap in r²SCAN+rVV10 is typically 20 to 30% too narrow, by our tests."], "caution": "Some of these results are doubtful; see the notes after them.", "structure": {"cell": {"a": 6.102, "b": 12.155, "c": 6.262, "beta": 97.26}, "sites": [["Ba", "4e", 0.063, 0.1188, 0.2594], ["Sn", "4e", 0.4527, 0.6317, 0.6979], ["S", "4e", 0.1311, 0.125, 0.7669], ["S", "4e", 0.4221, 0.6605, 0.1061]], "relaxed_in": "r²SCAN+rVV10", "starting_structure": "a measured one from the Crystallography Open Database"}, "values": {"formation_energy_with_its_atom_put_in_its_element_eV": 6.32, "element_as": "bcc Ba (space group Im-3m)", "change_of_net_moment_muB": 0.0}, "ground_state": {"method": "r²SCAN+rVV10", "program": "dft", "energy_above_hull_meV_per_atom": 0, "magnetic_order": "none"}, "notes_on_the_results": {"notes": ["With no atom moved, it would take 7.40 eV in a run without spin, and perhaps far less with spin. In the unrelaxed cell, electrons or holes crowd the bands, for which our own rough estimate has taken 0.10 eV off. Without such corrections, relaxing gains 1.19 eV.", "Relaxing moves the nearest atoms: 6 S by between 0.41 Å inwards and 0.16 Å outwards. The distances that shorten by 0.4 Å or more, to under 3.6 Å, are 1 S–Sn from 4.93 to 2.52 Å and 1 Sn–Sn from 4.25 to 3.31 Å. One further Sn atom moves by 2.1 Å.", "The crystal's gap in r²SCAN+rVV10 is 2.02 eV, and the vacancy leaves 2.0 empty states in it, about 1.7 eV above the valence band.", "A learned potential (PET-OMat) gave DFT its first guess, and found no other low minimum by pushing the atoms around this vacancy. From the undistorted crystal, DFT reached the same energy. Four further starting structures for DFT had a new bond between two of the vacancy's anions. Those gave no clearly lower form. Also relaxed: the same site from a starting structure with bonded anions, 0.89 eV higher (its largest move is S's 1.01 Å and its shortest new contact is S–S at 2.11 Å); the same site from a starting structure with bonded anions, 1.00 eV higher (its largest move is S's 1.57 Å and its shortest new contact is S–S at 2.12 Å); the same site from a starting structure with bonded anions, 1.04 eV higher (its largest move is S's 1.11 Å and its shortest new contact is S–S at 2.10 Å); the same site from a starting structure with bonded anions, 1.21 eV higher."]}, "run_times": {"this_property": ["The learned potential PET-OMat, relaxations of a supercell with a vacancy (63 atoms, 1 defect position): 61 s on 16 vCPUs (AMD EPYC).", "r²SCAN+rVV10 relaxation in a fixed cell, 7 runs (5 k-points): from 49 s (63 atoms, 9 steps) to 2.7 min (63 atoms, 25 steps) on 16 vCPUs, summing to 11 min.", "r²SCAN+rVV10 single point, 15 runs: from 7 s (16 atoms, 48 k-points) to 2.3 min (63 atoms, 5 k-points, spin-polarised) on 16 vCPUs, summing to 10 min.", "r²SCAN+rVV10 single point (16 atoms, 20 k-points): 11 s on 4 vCPUs (Intel Xeon).", "Together these used 5.9 vCPU-hours.", "Its runs, timed or not, include those on the perfect crystal, but not any shared ones behind its element's energy."]}}